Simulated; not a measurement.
{"film": "amorphous Ga₂O₃", "defect": "one added H", "method": "Plane-wave PAW DFT in VASP 6.6.1, with the potentials In_d, Ga_d_GW, Zn, O and H, at 450 eV, in a periodic amorphous cell of about 72 metal atoms, made self-consistent at the one k-point (¼, ¼, ¼). Each run begins with a rough one in PBEsol, which in a charged cell gives a BRMIX warning, as it starts from neutral atoms. Every run is a single point at a structure that r²SCAN relaxed in our DFT code, in a cell that a learned potential had quenched. A defect's structure is a minimum from a search about one site. It needn't be the lowest there, nor its charge the stable one. The cell has one defect for about 100 O, and a uniform background cancels any charge. Its O are matched to the perfect film's by the least movement, which also names any vacant site, and a distance from the defect is from the nearest of that site and its H. r²SCAN and LAK are meta-GGAs, and HSE06 is a screened hybrid. A quadrupole coupling, as NMR sees it, is C_Q = eQV_zz/h, where V_zz is the largest principal value in size of the electric field gradient at the nucleus, with the atoms at rest and no spin. η is that tensor's asymmetry, from 0 to 1, and near 1 the sign of C_Q means little. Q is 2.85783 for ²H, −25.58 for ¹⁷O, 772 for ¹¹⁵In, 107 for ⁷¹Ga and 122 for ⁶⁷Zn, in mb (Pyykkö, Mol. Phys. 116, 1328, 2018), the last good to 8%. The cores are frozen, so their polarisation is left out. The atoms described are any H, any hydroxyl's O, the nearest metal to any H on metal and, where electrons are trapped, the nearby metal or pair of metals whose spheres gain most s electrons in r²SCAN. Beside an H, those must also match the metals that hold the electrons in our DFT code. If that leaves no O or no metal, the most changed one is added, which is that within 4 Å whose 1s level the defect moves most, up or down. In, Ga and Zn count as bonded to O within 2.65, 2.35 and 2.5 Å, and to H within 2.45, 2.2 and 2.25, and H to O within 1.3.", "film's_making": "The film is modelled by 8 cubic, periodic and stoichiometric cells of 180 atoms, with no surface and no hydrogen of their own. A learned potential cooled each from a melt, at 10 K/ps from 1,900 to 700 K, at no pressure. r²SCAN relaxed the cells to zero pressure, though a cube keeps a shear stress of about 1 GPa, and aged them: it put a vacancy (neutral, and +2) or a proton at each O, or a hydride beside each metal atom, relaxed, undid that and relaxed again, and kept any form that was over 0.04 eV lower with no O–O or metal–metal bond. A wider search can still find lower ones. A sputtered or ALD film isn't made so, and its structure may differ.", "known_errors": "Against PySCF's r²SCAN with all electrons in 11 small molecules, the gradients at In, Ga and Zn were on average 10 to 12% too small with the usual potentials, and 2 to 4% with semicore ones, which free the next s and p shells. With either they were about 4% too small at O, and 3% too large at H. In four cells of amorphous InGaZnO₄, semicore potentials raised In's by 10%, Ga's by 9% and Zn's by 4%. No value here is corrected for that. In five defects' cells with the usual potentials, a cutoff of 600 eV or four k-points moved an element's in r²SCAN by under 1% on average. No larger cell was tried, and no second code has repeated a film.", "lab_check": "Against seven measured couplings of Zn, Ga and O in crystalline oxides and hydroxides, r²SCAN's median miss was 20%, which misses our bar of 15%, LAK's 20% and HSE06's 18%. r²SCAN's were 20 to 26% too small at three Ga, 43% at the one Zn, and up to 17% too large at three O. With semicore potentials, which we tried afterwards, its median miss was 18%. We found none at In or H, or in a film.", "series": "Quadrupole couplings: added H atoms in amorphous Ga₂O₃", "cell": {"name": "cell 2, site 103", "atoms_with_no_defect": "Ga72 O108", "side_Å": 12.88, "film's_density_g/cm³": 5.26}, "charge": "−1", "hydrogen_is": "H on metal", "atoms_within_4_Å_of_the_defect_or_described_below,_by_their_numbers_in_this_cell,_xyz_in_Å": "H 180: 0.00 0.00 0.00; Ga 44: 0.03 -1.11 -1.20; Ga 25: 0.75 1.19 0.87; O 166: -1.00 0.50 -1.88; O 88: 0.94 -0.47 1.95; O 110: -1.87 -0.01 1.58; O 75: -0.48 -2.40 0.15; O 123: -0.72 2.32 0.50; Ga 23: -0.63 -1.52 1.87; O 103: 1.92 -1.26 -1.13; O 178: 1.99 1.53 -0.56; Ga 34: -1.99 1.53 -0.62; Ga 1: 3.20 0.00 -0.51; O 80: -0.47 -1.97 -2.77; Ga 32: -0.11 1.45 -3.16; O 132: 1.76 2.37 1.95; O 142: -3.51 0.37 -0.63; Ga 31: -3.66 -0.32 1.13; O 130: 0.01 1.31 3.70; Ga 49: 1.36 -0.01 3.70; Ga 43: -1.86 0.84 3.41", "about_this_form": ["This form came from a search for H on metal, which usually isn't the lowest at this charge: in r²SCAN a hydroxyl beside a metal–metal bond is often lower."], "nuclei": [{"nucleus": "²H of atom 180", "is": "an H on metal", "neighbours_(and_how_many_O_each_metal_has)": "Ga at 1.64 Å (4 O), Ga at 1.65 Å (4 O); nearest O at 2.19 and 2.21 Å", "C_Q_MHz": {"r²SCAN": 0.105, "LAK": 0.109, "HSE06": 0.109}, "η": {"r²SCAN": 0.05, "LAK": 0.05, "HSE06": 0.06}}, {"nucleus": "¹⁷O of atom 88", "is": "the most changed O within 4 Å", "neighbours_(and_how_many_O_each_metal_has)": "Ga at 1.85 Å (4 O), Ga at 1.90 Å (5 O), Ga at 1.99 Å (4 O); H at 2.21 Å", "from_the_defect_Å": 2.22, "in_the_perfect_film": "Ga at 1.90 Å (4 O), Ga at 1.93 Å (5 O), Ga at 1.93 Å (4 O)", "moved_from_there_Å": 0.31, "in_the_perfect_film_in_r²SCAN": {"C_Q_MHz": 5.79, "η": 0.48}, "C_Q_MHz": {"r²SCAN": 4.7, "LAK": 4.4, "HSE06": 4.82}, "η": {"r²SCAN": 0.49, "LAK": 0.52, "HSE06": 0.49}}, {"nucleus": "⁷¹Ga of atom 44", "is": "the nearest metal to an H on metal", "neighbours": "O at 1.85, 1.89, 1.95 and 2.02 Å; H at 1.64 Å; nearest metal Ga at 3.17 Å", "from_the_defect_Å": 1.64, "in_the_perfect_film": "O at 1.82, 1.83, 1.86 and 1.87 Å; nearest metal Ga at 3.15 Å", "moved_from_there_Å": 0.18, "in_the_perfect_film_in_r²SCAN": {"C_Q_MHz": -13.5, "η": 0.52}, "C_Q_MHz": {"r²SCAN": -21.1, "LAK": -21.3, "HSE06": -21.5}, "η": {"r²SCAN": 0.62, "LAK": 0.61, "HSE06": 0.62}}], "other_atoms_within_4_Å": {"columns": "the atom (and its neighbours), its distance from the defect in Å, C_Q in MHz in the perfect film in r²SCAN, the same here in r²SCAN, LAK and HSE06, and η here in r²SCAN", "rows": ["Ga 25 (4 O and 1 H, was 4 O) 1.65 -8.7 -16.1 -16.4 -16.3 0.84", "O 166 (Ga3) 2.19 5.76 4.51 4.23 4.68 0.47", "O 110 (Ga3, was Ga4) 2.45 -2.09 4.41 4.30 4.46 0.47", "O 75 (Ga3) 2.45 5.84 5.58 5.27 5.74 0.44", "O 123 (Ga3) 2.48 4.95 5.09 4.78 5.28 0.22", "Ga 23 (5 O) 2.49 11.9 -11.2 -11.2 -11.5 0.48", "O 103 (Ga3) 2.55 6.47 6.34 5.97 6.52 0.23", "O 178 (Ga3) 2.57 5.58 5.09 4.83 5.23 0.86", "Ga 34 (5 O, was 6 O) 2.59 17.2 16.2 16.6 16.7 0.63", "Ga 1 (5 O) 3.24 -7.6 -9.6 -9.7 -9.9 0.86", "O 80 (Ga3) 3.43 5.22 5.48 5.10 5.68 0.15", "Ga 32 (4 O) 3.48 8.1 -9.9 -10.0 -10.4 0.90", "O 132 (Ga3) 3.54 4.84 5.27 4.98 5.43 0.52", "O 142 (Ga3) 3.59 4.91 5.04 4.77 5.21 0.61", "Ga 31 (4 O, was 5 O) 3.85 -15.1 15.2 15.5 15.8 0.69", "O 130 (Ga3) 3.92 5.62 5.71 5.44 5.81 0.14", "Ga 49 (4 O) 3.94 22.4 17.9 17.8 18.4 0.78", "Ga 43 (6 O) 3.98 -11.7 -9.8 -9.8 -10.1 0.97"]}, "run_times": ["r²SCAN ground state, with core levels and field gradients, in VASP, 2 runs (180 to 181 atoms): 548 to 594 s each on 16 vCPUs (AMD EPYC).", "LAK ground state, with core levels and field gradients, in VASP (181 atoms): 580 s on 16 vCPUs (Intel Xeon).", "HSE06 ground state, with core levels and field gradients, in VASP (181 atoms): 2,638 s on 16 vCPUs (Intel Xeon)."]}